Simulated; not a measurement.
{"formula": "KGe(CO3)(PO4)", "space_group": "P2_1", "property": "relaxed structure and formation energy", "method": {"name": "r²SCAN", "program": "dft", "known_error": "On oxides and halides in our tests, it missed measured formation enthalpies by 0.07 eV per atom and volumes by 1% on average. Its competing phases and elements may have used any of our builds. Put on one zero, their energies agreed within 0.13 meV per atom in nine of ten, but about one magnetic run in fifty ended in another state."}, "notes": ["A learned potential took the relaxation's first steps, and DFT finished it. No distortion of lower symmetry was looked for, except any that an order of spins or orbitals brings, so the crystal may be unstable against one.", "The hull is built from a list of measured and predicted phases of these elements, in the same method. Most of those were relaxed by a learned potential and then loosely by DFT, which in a few left the potential's cell as it was.", "A label such as O1 counts that element's sites, in the structure's order.", "The gap in r²SCAN is typically 20 to 30% too narrow, by our tests."], "structure": {"cell": {"a": 4.948, "b": 6.138, "c": 9.386, "beta": 98.93}, "sites": [["K", "2a", 0.0939, 0, 0.1513], ["Ge", "2a", 0.2727, 0.9316, 0.655], ["C", "2a", 0.462, 0.9286, 0.8998], ["P", "2a", 0.2979, 0.4295, 0.5618], ["O", "2a", 0.0904, 0.4284, 0.4239], ["O", "2a", 0.1956, 0.928, 0.8502], ["O", "2a", 0.2649, 0.2356, 0.6597], ["O", "2a", 0.2655, 0.625, 0.6586], ["O", "2a", 0.3986, 0.4271, 0.21], ["O", "2a", 0.4122, 0.9307, 0.481], ["O", "2a", 0.4366, 0.4294, 0.9725]], "relaxed_in": "r²SCAN", "before_relaxation": {"source": "a calculated one from the Alexandria database", "space_group": "P2_1", "cell": {"a": 5, "b": 6.23, "c": 9.612, "beta": 99.11}, "sites": [["K", "2a", 0.0878, 0, 0.1511], ["Ge", "2a", 0.274, 0.938, 0.6528], ["C", "2a", 0.4593, 0.9357, 0.896], ["P", "2a", 0.2971, 0.4359, 0.5612], ["O", "2a", 0.0902, 0.4349, 0.425], ["O", "2a", 0.1934, 0.9349, 0.8455], ["O", "2a", 0.2658, 0.2432, 0.6581], ["O", "2a", 0.2657, 0.6297, 0.6573], ["O", "2a", 0.3983, 0.4332, 0.211], ["O", "2a", 0.4139, 0.9369, 0.4811], ["O", "2a", 0.442, 0.4378, 0.9775]]}}, "values": {"formation_energy_eV_per_atom": -1.987, "energy_above_hull_meV_per_atom": 12, "cohesive_energy_eV_per_atom": 5.22, "band_gap_eV": 5.03, "gap_is_direct": false, "least_direct_gap_eV": 5.06, "density_g_per_cm3": 3.15, "volume_Å3_per_atom": 12.8, "magnetic_order": "none", "dimensions_of_bonding": 3, "is_polar": true, "nearest_neighbours_Å": {"C–O": 1.22, "P–O": 1.52, "Ge–O": 1.83, "K–O": 2.73}, "neighbours": {"K": "8 O at 2.73 to 3.27 Å [1 more O at 3.47 Å]", "Ge": "6 O at 1.83 to 1.93 Å [GeO₆ octahedron, angles 69 to 101°]", "C": "3 O (1 at 1.22 and 2 at 1.33 Å)", "P": "4 O (1 at 1.52, 2 at 1.53 and 1 at 1.55 Å)", "O1": "1 P at 1.52 Å and 1 Ge at 1.83 Å (P–O–Ge 146°)", "O2": "1 C at 1.33 Å, 1 Ge at 1.93 Å (C–O–Ge 90°) and 2 K at 2.98 and 2.99 Å", "O3 and O4": "1 P at 1.53 Å, 1 Ge at 1.87 to 1.88 Å (P–O–Ge 139 to 140°) and 1 K at 2.81 to 3.15 Å", "O5": "1 C at 1.33 Å, 1 Ge at 1.90 Å (C–O–Ge 91°) and 1 K at 3.03 Å", "O6": "1 P at 1.55 Å, 1 Ge at 1.87 Å (P–O–Ge 135°) and 1 K at 3.27 Å", "O7": "1 C at 1.22 Å and 2 K at 2.73 and 2.79 Å"}, "shortest_distances_of_other_pairs_Å": {"K–C": 3.23, "K–P": 3.58, "K–Ge": 3.83}, "lowest_mixture_of_other_formulas": [{"formula": "KGeO(PO4)", "space_group": "Pna2_1", "share_of_atoms": 0.727, "formation_energy_eV_per_atom": -2.237, "structure_is_from": "the Materials Project"}, {"formula": "CO2", "space_group": "Pa-3", "share_of_atoms": 0.273, "formation_energy_eV_per_atom": -1.365, "structure_is_from": "the Materials Project"}], "energy_above_that_mixture_meV_per_atom": 12}, "notes_on_the_results": {"notes": ["Through its 6 O, Ge shares an edge with 1 C, and corners with 4 P. Through its 3 O, C shares an edge with 1 Ge. Through its 4 O, P shares corners with 4 Ge. That count leaves out K.", "The formation energy is relative to bcc K, diamond Ge, graphite, black P (measured enthalpies usually start from red P or else from white P, which lies higher) and O₂ molecules.", "Another structure of this formula, one from the Materials Project in space group P2_1 too but with its atoms arranged differently, lies 26 meV per atom above the crystal.", "No moments survive from a start with parallel spins.", "The band gap is indirect, from a point near k = (0.38, 0.4, 0.16) to Γ. The least direct gap lies at Γ. Here k is in the reciprocal axes of the conventional cell."]}, "run_times": {"relaxation_and_ground_state": ["The learned potential PET-MAD, first guess at the structure, which DFT may not use (22 atoms): 12 s on 4 vCPUs (AMD EPYC).", "r²SCAN single point (22 atoms, 36 k-points, spin-polarised): 37 s on 4 vCPUs (Intel Xeon).", "r²SCAN single point (22 atoms, 140 k-points): 19 s on 16 vCPUs (Intel Xeon).", "r²SCAN relaxation (22 atoms, 36 k-points, 5 steps): 9 s on 16 vCPUs (AMD EPYC).", "r²SCAN single point with band energies (22 atoms, 36 k-points, bands at 103 k-points): 29 s on 16 vCPUs (Intel Xeon).", "r²SCAN single point with band energies (22 atoms, 36 k-points, bands at 20 k-points): 39 s on 4 vCPUs (Intel Xeon).", "Together these used 21 vCPU-minutes."]}}